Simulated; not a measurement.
{"formula": "Bi2O3", "space_group": "Pbcn", "property": "electronic permittivity and Born charges", "method": {"name": "HSE06 perturbation theory, with the ions held, on the structure from r²SCAN", "program": "dft", "known_error": "In our tests of HSE06 on 19 crystals without moments, the electronic permittivity was typically 2% from the measured one, and at worst 35% too low."}, "notes": ["The indices and the reflectance, at normal incidence, hold well below the gap and above the vibrations, and the polarisability is by Clausius and Mossotti's relation. A single permittivity is a mean over directions, and the single index and the reflectance follow from the mean electronic permittivity. The principal indices are listed lowest first, and the birefringence is their spread.", "Tensors have x along a and y in the plane of a and b, and a Born tensor is that of the atom at its site's listed position, with a row for each direction of the field. An element's sites are numbered in the structure's order.", "The structure's stability wasn't tested in HSE06.", "The values leave out spin–orbit coupling.", "The remaining notes are on the crystal's structure and ground state.", "With spin–orbit coupling a gap in r²SCAN is usually too narrow, so it needn't be nearer the real one than the gap without."], "values": {"electronic_permittivity": 5.16, "refractive_index": 2.27, "principal_refractive_indices": [2.134, 2.326, 2.348], "birefringence": 0.213, "reflectance_below_the_gap": 0.151, "electronic_polarisability_Å3_per_formula_unit": 12.2, "electronic_permittivity_tensor": [[5.51, 0, 0], [0, 4.56, 0], [0, 0, 5.41]], "born_charges_e": [{"site": "Bi", "mean": 4.04, "tensor": [[4.58, 1.24, 0], [1.01, 3.1, -0.12], [-0.21, -0.02, 4.44]]}, {"site": "O1", "mean": -2.92, "tensor": [[-3.74, 0, -0.17], [0, -1.89, 0], [-0.23, 0, -3.13]]}, {"site": "O2", "mean": -2.58, "tensor": [[-2.71, -0.68, -0.79], [-0.83, -2.15, 0.28], [-0.65, 0.9, -2.88]]}]}, "measured": ["Measured on Bi2O3 (monoclinic, P21/c): refractive index 2.45 (at 589 nm, only one index listed).", "Measured on Bi2O3 (cubic): refractive index 2.42 (at 589 nm)."], "structure": {"cell": {"a": 12.097, "b": 5.287, "c": 5.511}, "sites": [["Bi", "8d", 0.1248, 0.2052, 0.0533], ["O", "4c", 0, 0.9538, 0.25], ["O", "8d", 0.2006, 0.1166, 0.4098]], "relaxed_in": "r²SCAN", "starting_structure": "a calculated one from the Alexandria database"}, "ground_state": {"method": "r²SCAN", "program": "dft", "energy_above_hull_meV_per_atom": 6, "magnetic_order": "none"}, "notes_on_the_results": {"notes": ["The remaining notes are on the crystal's structure and ground state.", "The crystal lies 6 meV per atom above another structure of this formula, a measured one (COD 1526458) in space group P2_1/c.", "Without spin–orbit coupling, a wide gap in r²SCAN of an oxide of Bi is typically within about 10% of the measured edge of absorption."]}, "run_times": {"this_property": ["HSE06 single point (20 atoms, 18 k-points): 20 s on 16 vCPUs (AMD EPYC).", "HSE06 DFPT permittivity and Born charges with their ground state (20 atoms, 18 k-points, further k-points of its own for the field's response): 55 s on 32 vCPUs (AMD EPYC).", "Together these used 35 vCPU-minutes."]}}